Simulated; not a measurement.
{"formula": "Mg3CrI8", "space_group": "C2/m", "property": "magnetic ordering temperature, exchange couplings and magnons", "method": {"name": "r²SCAN+U+rVV10 (U = 1 eV on Cr) fit to collinear orders' energies, with a classical Monte Carlo", "program": "The DFT code and UppASD 6.0.2", "known_error": "On oxides and fluorides with a U it was mostly too low, and came within a quarter of the measured ordering temperature for 7 of 9 in our first test but only 1 of 11 in a second, where it gave 0.1 to 2 times the measured one, and it was far too high for a ferromagnetic iodide."}, "notes": ["These values belong to the calculated collinear order, which may well not be the real one, and another order would have others.", "The couplings are from the energies of collinear orders, with the relaxed crystal held. 10 runs were made, in cells of up to 24 atoms. The k-meshes have 24 points.", "The model leaves out anisotropy, which can hold a collinear order against a small gain.", "The Curie–Weiss temperature is much rougher than an ordering temperature, and can have the wrong sign where couplings compete.", "A coupling's neighbours are the number of such pairs that an atom of its first site has, on average.", "With the same couplings, quantum spins S would have mean-field and Curie–Weiss temperatures (S + 1)/S times as large as these classical ones.", "With a U the couplings and magnons may still be too strong. Classical spins order too low, which can hide that in the temperature.", "The values leave out spin–orbit coupling.", "The remaining notes are on the crystal's structure and ground state.", "In our tests on five chlorides and bromides, the gap in r²SCAN with a U was up to 1.5 eV too narrow.", "r²SCAN+U+rVV10 can choose the wrong magnetic order, or give one to a crystal that really has none."], "caution": "Some of these results are doubtful; see the notes after them.", "structure": {"cell": {"a": 14.23, "b": 8.354, "c": 8.426, "beta": 125.36}, "sites": [["Mg", "2a", 0, 0, 0], ["Mg", "4e", 0.25, 0.25, 0], ["Cr", "2b", 0, 0.5, 0], ["I", "4i", 0.2507, 0, 0.2432], ["I", "4i", 0.261, 0, 0.7637], ["I", "8j", 0.0017, 0.2468, 0.7564]], "relaxed_in": "r²SCAN+U+rVV10 (U = 1 eV on Cr)", "starting_structure": "a calculated one from the Alexandria database"}, "values": {"curie_temperature_K": null, "mean_field_temperature_K": null, "curie_weiss_temperature_K": 6.1, "model_keeps_the_order": false, "magnon_bandwidth_meV": null, "mean_spins_with_what_they_induce_μB": {"Cr": 4.0}, "chief_couplings": [{"pair": "Cr–Cr", "distance_Å": 8.25, "neighbours": 4, "J_meV": 0.55}, {"pair": "Cr–Cr", "distance_Å": 8.35, "neighbours": 2, "J_meV": -0.61}, {"pair": "Cr–Cr", "distance_Å": 8.35, "neighbours": 4, "J_meV": 0.27}, {"pair": "Cr–Cr", "distance_Å": 8.43, "neighbours": 2, "J_meV": -0.25}]}, "ground_state": {"method": "r²SCAN+U+rVV10", "program": "dft", "energy_above_hull_meV_per_atom": 10, "magnetic_order": "ferromagnetic", "kind_of_order_is_decided_in_this_method": false}, "notes_on_the_results": {"notes": ["They are fitted to E = −Σ J e·e over pairs of unit vectors, so a positive J favours parallel spins. There are 4 couplings, out to 8.4 Å, which take in those of longer bonds. The fit misses the energies by 0.04 meV per spin, where those energies span 3.4 meV per spin. So large a misfit could hide weak couplings that matter, so the results are rough.", "All of one atom's couplings add up to: Cr +1.57 meV.", "Cooled in UppASD, the model ends in a spiral or canted state, 0.13 meV per spin below this order. That gain is 14.3% of the cooled state's energy. In that state the Cr–Cr pairs at 8.25 Å that are parallel in this order have a mean cosine of +0.28, and the Cr–Cr pairs at 8.35 Å that are parallel in this order have a mean cosine of −0.34.", "In a classical Monte Carlo (UppASD) the cooled state orders at 3.3 K, against 7.1 K in mean field. Since that state isn't the collinear order that was calculated, neither of its temperatures is given as a value. In one direction the order has next to no stiffness, so the Monte Carlo's figure depends much on the shape of the sample that was simulated, and isn't given as a value.", "The remaining notes are on the crystal's structure and ground state.", "The magnetic order is undecided, since the lowest states are too close to rank with confidence.", "The gap depends on the order: in r²SCAN+U+rVV10 and on the same k-points, another state, with opposed spins and no net moment, has a gap that is 0.50 eV wider."]}, "run_times": {"this_property": ["r²SCAN+U+rVV10 single point, 10 runs (24 atoms, 24 k-points, spin-polarised): 25 to 45 s each on 16 vCPUs (Intel Xeon), summing to 6.1 min.", "UppASD, classical Heisenberg Monte Carlo temperature scan with the model's ground state (1 spin and 6 couplings per cell, supercells of some thousands of spins): 42 s on 16 vCPUs (AMD EPYC).", "Together these used 1.8 vCPU-hours."]}}